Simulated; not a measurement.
{"formula": "Fe3Ge2O8", "space_group": "P2_1/c", "property": "a calculation that gave no result", "of": {"calculation": "magnetocrystalline anisotropy", "settings": {"functional": "r2SCAN", "self-consistent": false}}, "method": {"name": "magnetocrystalline anisotropy, for the crystal as relaxed in r²SCAN+U (U = 2.5 eV on Fe)", "program": "dft"}, "notes": ["The remaining notes are on the crystal's structure and ground state.", "In our tests on oxides, the gap in r²SCAN with a U missed measured ones by 0.5 eV on average, and was about as often too wide as too narrow.", "r²SCAN+U can choose the wrong magnetic order, or give one to a crystal that really has none."], "structure": {"cell": {"a": 8.548, "b": 8.336, "c": 9.215, "beta": 117.65}, "sites": [["Fe", "4e", 0.07, 0.143, 0.1052], ["Fe", "4e", 0.1959, 0.6161, 0.8721], ["Fe", "4e", 0.3447, 0.6151, 0.6405], ["Ge", "4e", 0.2176, 0.5204, 0.2323], ["Ge", "4e", 0.3698, 0.2496, 0.4865], ["O", "4e", 0.0492, 0.1214, 0.6331], ["O", "4e", 0.0871, 0.5985, 0.6275], ["O", "4e", 0.1701, 0.6385, 0.3671], ["O", "4e", 0.2027, 0.1195, 0.3589], ["O", "4e", 0.2915, 0.6291, 0.1153], ["O", "4e", 0.297, 0.1315, 0.0993], ["O", "4e", 0.405, 0.1066, 0.8585], ["O", "4e", 0.4345, 0.6532, 0.8869]], "relaxed_in": "r²SCAN+U (U = 2.5 eV on Fe)", "starting_structure": "a measured one from the Crystallography Open Database"}, "ground_state": {"method": "r²SCAN+U", "program": "dft", "energy_above_hull_meV_per_atom": 14, "magnetic_order": "ferrimagnetic"}, "notes_on_the_results": {"notes": ["The anisotropy is not settled, since the spins' response to spin–orbit coupling comes out unstable. An unstable response may be the method's fault, or the calculated collinear order may be no minimum."]}, "run_times": {"this_calculation": ["r²SCAN single point with force-theorem magnetic anisotropy, stopped by an error, 3 runs (52 atoms, 20 k-points, spin-polarised): 3.0 to 11 min each on 16 vCPUs, summing to 18 min."]}}